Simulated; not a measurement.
{"formula": "Sr2Pt7GaP3", "space_group": "I-4m2", "property": "Bader charges", "method": {"name": "r²SCAN, with Bader's analysis of the density", "program": "our DFT code", "known_error": "In our tests on over 100 crystals, our DFT code's and VASP's mean charges of an element differed by 0.01 e in the median, and by about 0.3 e at most, in perchlorates, where our DFT code's match a calculation with all the electrons."}, "notes": ["Sites are numbered by element in the order of the structure's list, and are given only where an element's atoms differ by 0.05 e or more.", "A Bader charge is not an oxidation state: in a salt it's usually smaller, and in an alloy it also counts how the atoms share the space.", "Our own script averages the atoms' charges, and gives any maximum of the density on a bond between two like atoms of a non-metal or metalloid to those atoms.", "Electrons between the atoms, as in an electride, count as an atom's unless the density has a maximum there.", "The values leave out spin–orbit coupling."], "structure": {"cell": {"a": 4.086, "c": 27.154}, "sites": [["Sr", "4e", 0, 0, 0.3348], ["Pt", "2a", 0, 0, 0], ["Pt", "4e", 0, 0, 0.2062], ["Pt", "4f", 0, 0.5, 0.0698], ["Pt", "4f", 0, 0.5, 0.5719], ["Ga", "2b", 0, 0, 0.5], ["P", "2c", 0, 0.5, 0.25], ["P", "4e", 0, 0, 0.1196]], "relaxed_in": "r²SCAN", "starting_structure": "a calculated one, made by putting other elements into a structure from the Materials Project or the Crystallography Open Database and relaxing it with the learned potential PET-OMat"}, "values": {"mean_charges_e": {"Sr": 1.41, "Pt": -0.47, "Ga": 0.96, "P": -0.16}, "charges_of_unlike_sites_e": {"Pt1": -0.39, "Pt2": -0.7, "Pt3": -0.38, "Pt4": -0.38, "P1": -0.29, "P2": -0.1}, "mean_basin_volumes_Å3": {"Sr": 15.8, "Pt": 19.8, "Ga": 11.2, "P": 15.2}}, "ground_state": {"method": "r²SCAN", "program": "our DFT code", "energy_above_hull_meV_per_atom": 23, "magnetic_order": "none"}, "run_times": {"this_property": ["Our DFT code, r²SCAN single point with Bader charges (13 atoms, 400 k-points): 45 s on 4 vCPUs (AMD EPYC)."]}}